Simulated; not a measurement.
{"formula": "Cu2InAlS4", "space_group": "I-42m", "property": "point defect", "of": {"defect": "Cu on In's site"}, "method": {"name": "HSE06 supercell at one k-point, with the atoms held where r²SCAN left them after a search in PBEsol, and corrected for its size", "program": "VASP 6.6.1, with our DFT code for the band gap and the permittivities, and pydefect 0.10.1 for the correction", "known_error": "This sort of defect wasn't checked systematically, but donors' levels deeper than 0.1 eV were 0.3 eV from measured ones on average, and anion vacancies' 0.5 eV."}, "notes": ["Charges from +2 to −4 were calculated, in a supercell of 48 atoms whose images lie 10.1 Å apart. There, at one mean-value k-point, away from Γ, VASP relaxed 20 defect structures with PBEsol, and then, with r²SCAN, the best at each charge that the defect held. A relaxation stops, often at its first step in the second functional, once it is predicted to gain under 4 meV more in the first or 8 meV in the second, and that gain is counted. One that runs out of steps may have up to 50 meV left. The size correction (after Kumagai and Oba) uses a static permittivity of 8.7 to 9.8 by axis.", "Where Cu has a partly filled d or f shell, its levels are less sure, since its structures and spins are r²SCAN's, and a hybrid too can misplace such a shell.", "Each charge's spin was chosen in PBEsol, at a k-point that splits degenerate levels, so a higher one may be the true one. Only the nearest neighbours are listed, so longer bonds may be left out.", "The remaining notes are on the crystal's structure and ground state.", "r²SCAN puts Cu's and Ag's filled d levels too high, so such a compound's gap is typically 0.6 to 1.1 eV too narrow, and can close."], "caution": "Some of these results are doubtful; see the notes after them.", "values": {"host_band_gap_eV": 1.76, "stable_charges": [0, -1, -2], "transition_levels": [{"charges": "0/-1", "above_valence_band_eV": null, "below_conduction_band_eV": null}, {"charges": "-1/-2", "above_valence_band_eV": 1.16, "below_conduction_band_eV": 0.6}]}, "structure": {"cell": {"a": 5.416, "c": 10.739}, "sites": [["Cu", "4d", 0, 0.5, 0.25], ["In", "2a", 0, 0, 0], ["Al", "2b", 0, 0, 0.5], ["S", "8i", 0.2325, 0.2325, 0.3689]], "relaxed_in": "r²SCAN", "starting_structure": "a calculated one from the Alexandria database"}, "ground_state": {"method": "r²SCAN", "program": "our DFT code", "energy_above_hull_meV_per_atom": 4, "magnetic_order": "none"}, "notes_on_the_results": {"notes": ["VASP then ran HSE06 on five of the defect's structures and on the perfect cell, with the atoms held. Those are the states that were stable in r²SCAN or might become so, and the hybrid hasn't tested any other charge. The valence-band top is the perfect cell's highest level, moved by r²SCAN's step from its k-point to the true top, and the gap of 1.8 eV is HSE06's by our DFT code.", "A carrier is widely spread in the hybrid. In so small a cell its exchange with itself and the size correction then make its level too deep, so that isn't settled. In our tests such acceptors came out 0.15 to 0.35 eV deeper than measured.", "As the Fermi level rises through the gap, the defect's charge goes from 0 to −1, then −2. (0/−1) isn't settled, and came out 0.38 eV above the valence-band top and 1.37 eV below the conduction-band bottom. (−1/−2) lies 1.16 eV above the valence-band top and 0.60 eV below the conduction-band bottom. No positive state was found to be stable in the gap (though the crossing (+2/0) lies only 0.33 eV inside the valence band).", "Counting from the valence-band top, the study from r²SCAN's energies, in the same gap, has (0/−1) at 0.24 eV; (−1/−2) at 1.50 eV.", "At a charge of −2, it has 4 S at 2.33 Å, where In had 4 S at 2.49 Å. At a charge of −1, with one unpaired electron and 43% of the atoms' spin on one Cu, it has 4 S at 2.32 to 2.35 Å, where In had 4 S at 2.49 Å. At a charge of 0, with two unpaired electrons, it has 4 S at 2.32 Å, where In had 4 S at 2.49 Å.", "At a charge of 0 a carrier has a wide orbital, which in so small a cell gains up to 0.14 eV too much by exchange with itself, so it may be bound that much less."]}, "run_times": {"this_property": ["Our DFT code, r²SCAN single point (8 atoms, 75 k-points): 8 s on 4 vCPUs (AMD EPYC).", "Our DFT code, HSE06 single point with band energies (8 atoms, 5×5×5 k-mesh, bands at 1 k-point): 44 s on 16 vCPUs (AMD EPYC).", "Our DFT code, r²SCAN single point with band energies (8 atoms, 147 k-points, bands at 4 k-points): 9 s on 4 vCPUs (AMD EPYC).", "Our DFT code, r²SCAN DFPT Γ-point phonons, permittivity and Born charges with their ground state (8 atoms, 147 k-points, 9×9×9 k-mesh for the density and further k-points of its own for the field's response): 49 s on 16 vCPUs (AMD EPYC).", "pydefect, finite-size charge corrections, 30 runs: 1 to 3 s each on 4 vCPUs, summing to 65 s.", "Its runs, timed or not, include those on the perfect crystal, and the semilocal search for the defect's structures."]}}